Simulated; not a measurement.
{"material": "amorphous AlN", "defect": "Zr in place of Al", "method": "These results are calculated by density functional theory, in the hybrid HSE06 unless a key names another functional. The film is modelled by 6 periodic cells, with no surface, which were chosen from 12 for a low energy and a wide gap. First the learned potential PET-MAD-S 1.6 quenched them from the melt at about 100 K/ps, with springs to keep hot anions from pairing. r²SCAN then aged each by keeping whichever of over 100 local disturbances lowered it, and r²SCAN+rVV10 relaxed it to zero stress. Plain r²SCAN then relaxed its atoms once more. Each site is a random Al atom of a cell. The film only relaxes about the defect, and isn't melted or annealed with it, so an impurity that was there during growth may be bonded otherwise. Our plane-wave PAW DFT code relaxed each charge at fixed volume and spin, first in r²SCAN (500 eV) from distorted starts and from the neighbouring charges' structures, and then in HSE06 (450 eV) from the best of those, at the k-point (¼, ¼, ¼), with Γ too for the band edges. Spin–orbit coupling and zero-point motion are left out. Charged cells have Kumagai and Oba's correction, and vertical levels that of Gake et al., both in our own code, with the film's dielectric constants from perturbation theory in r²SCAN, at Γ in one to three of its cells.", "known_error": "In our tests, mostly on vacancies, H and main-group guests in oxides and nitrides, a site's thermodynamic level in HSE06 moved by 0.05 eV in VASP at the same structures (root mean square), by 0.2 in a cell four times as large, and by 0.2 with 60% more starts, which moved a mean of six sites by 0.1. Most hardly moved, and a few by 1 eV or more. Those starts moved HSE06's vertical levels by 0.4 eV, and formation energies in both HSE06 and r²SCAN by 0.2, apart from two sites in Si₃N₄. Where we compared them, HSE06's gaps of such cells lay from about 1.5 eV under measured ones (SiO₂ and AlN) to about 1 over (Nb₂O₅), so whether a level near an edge is in a real film's gap isn't settled.", "check_against_measurements": "We found no measured level of an identified defect in an amorphous nitride. In HSE06, eleven vertical levels in amorphous oxides were 0.9 eV from measured absorption, photoemission and detrapping energies (root mean square), which misses our bar of 0.6, though an absorption also has the attraction that these leave out. The error in a change was 1.2 eV, against 2.1 for predicting none. HSE06's thermodynamic levels in two silicate glasses failed against redox potentials in melts: under 80% of pairs were in order, and changes were worse than predicting none. A melt compensates each charge and these cells don't, and the errors follow the defect's charge, by about 1 eV for each unit.", "warnings": [], "definitions": "A level is the Fermi level at which two relaxed charges are equal in energy, whatever barrier lies between them. A vertical level keeps the atoms of its first charge, and has no attraction between electron and hole. Each method's edges are its own highest filled and lowest empty levels of the same cell with nothing added. They can be tail states, and they and the film's own traps can lie on the miscoordinated atoms that a fast quench leaves. U is the level at which a charge gains an electron less that at which it loses one. It is given only at sites where every carrier is on or beside the defect, and the spin on the Zr changes in both steps with no bond between anions made or broken, so its mean needn't be the difference of the mean levels. A carrier counts as spread if under about half of it lies in a sphere of 15 atoms' volume. So small a cell can't hold a shallow, hydrogen-like state. A state with no unpaired electron is spin-restricted. Each method has its own state of each charge, which is the lowest that it found, except that one with a spread carrier has to be 0.7 eV lower to count, and one with a carrier trapped elsewhere 0.5 eV. Charges that weren't tried can be lower, as the film itself can trap further carriers. A bond is any contact within 0.45 Å of the covalent radii's sum that no third atom bridges at over 80°. Formation energies have the Fermi level at the method's own valence edge, and exchange atoms with ω-Zr and fcc Al. They leave out what the glass itself gained, where undoing the defect shows a gain. If the Zr held all the change, its formal valence would be the charge plus 3. An atom's spin or share is that in its Voronoi cell.", "charges_tried": ["+1", "0", "−1"], "site": "5 of 6", "place_angstrom": [1.29, 6.65, 1.68], "bonds_of_the_Al_that_was_there_in_r2scan": "N at 1.83, N at 1.87, N at 1.90, N at 2.02 Å", "the_host_cells_atoms_by_number_of_bonds_in_r2scan": {"Al": {"3": 2, "4": 50, "5": 2}, "N": {"3": 3, "4": 48, "5": 3}}, "structure_before_relaxing_made_from_the_r2scan_host": {"lattice_angstrom": [[10.479, -0.015, 0.032], [-0.015, 10.631, 0.062], [0.032, 0.062, 10.522]], "positions_angstrom": {"Al1": [3.15, 1.69, 5.89], "Al2": [1.75, 6.84, 5.74], "Al3": [10.29, 4.78, 3.6], "Al4": [6.52, 10.63, 10.24], "Al5": [8.08, 7.09, 2.48], "Al6": [2.25, 2.77, 8.8], "Al7": [0.48, 4.71, 6.62], "Al8": [5.97, 8.87, 3.47], "Al9": [9.98, 8.97, 7.02], "Al10": [8.47, 1.55, 9.95], "Al11": [3.83, 9.45, 5.52], "Al12": [2.97, 8.74, 2.9], "Al13": [4.85, 1.46, 7.86], "Al14": [4.55, 6.6, 1.9], "Al15": [8.0, 0.51, 7.07], "Al16": [7.97, 5.59, 5.41], "Al17": [8.32, 9.63, 1.28], "Al18": [0.63, 9.84, 2.33], "Al19": [9.01, 6.24, 8.34], "Al20": [2.17, 10.35, 8.19], "Al21": [5.87, 0.84, 5.16], "Al22": [10.29, 8.22, 10.36], "Al23": [2.81, 4.69, 3.76], "Al24": [1.4, 5.69, 9.27], "Al25": [7.61, 2.98, 6.95], "Al26": [4.69, 9.55, 8.3], "Al27": [9.5, 5.53, 0.59], "Al28": [3.67, 4.59, 6.86], "Al29": [9.61, 3.19, 1.52], "Al30": [6.46, 1.45, 2.33], "Al31": [5.45, 3.51, 4.5], "Al32": [6.77, 8.62, 6.18], "Al33": [7.8, 8.93, 8.92], "Al34": [0.27, 1.67, 6.6], "Al35": [8.44, 10.18, 4.32], "Al36": [1.11, 10.14, 5.19], "Al37": [10.3, 7.6, 4.13], "Al38": [8.29, 2.49, 4.54], "Al39": [2.15, 4.25, 1.29], "Al40": [4.29, 5.2, 9.83], "Al41": [3.2, 1.28, 3.08], "Al42": [3.3, 7.14, 7.7], "Al43": [6.4, 7.1, 0.09], "Al44": [0.46, 1.57, 3.57], "Al45": [6.67, 4.56, 1.71], "Al46": [0.76, 0.87, 0.32], "Al47": [4.6, 3.0, 1.59], "Al48": [9.87, 3.48, 9.01], "Al49": [4.78, 6.69, 4.98], "Al50": [6.12, 6.61, 7.74], "Al51": [3.08, 8.1, 10.41], "Al52": [7.17, 4.3, 9.81], "Al53": [3.65, 0.27, 0.32], "N54": [0.52, 8.19, 5.66], "N55": [8.35, 9.56, 6.15], "N56": [5.46, 4.02, 0.19], "N57": [6.38, 1.46, 6.85], "N58": [1.44, 0.96, 2.08], "N59": [7.03, 8.83, 0.12], "N60": [2.55, 4.32, 9.96], "N61": [4.51, 6.86, 0.05], "N62": [4.45, 1.88, 4.63], "N63": [1.21, 5.18, 4.79], "N64": [0.7, 3.12, 7.72], "N65": [4.61, 1.12, 1.71], "N66": [10.1, 2.3, 10.51], "N67": [3.46, 7.63, 5.92], "N68": [1.12, 8.05, 2.85], "N69": [10.17, 9.85, 0.72], "N70": [7.52, 0.82, 0.94], "N71": [9.23, 7.23, 1.07], "N72": [8.23, 4.23, 0.87], "N73": [10.2, 10.42, 3.93], "N74": [2.76, 10.07, 4.18], "N75": [8.03, 3.07, 8.78], "N76": [2.99, 3.21, 2.56], "N77": [7.16, 3.85, 5.32], "N78": [7.3, 1.01, 3.95], "N79": [6.04, 3.28, 2.76], "N80": [4.96, 0.36, 9.4], "N81": [1.91, 5.82, 7.39], "N82": [6.17, 8.52, 7.93], "N83": [3.09, 8.7, 8.66], "N84": [1.46, 1.66, 5.15], "N85": [6.47, 6.35, 1.88], "N86": [8.98, 1.88, 6.21], "N87": [9.02, 6.21, 3.88], "N88": [6.53, 6.78, 5.82], "N89": [3.71, 0.08, 6.93], "N90": [3.1, 9.31, 1.16], "N91": [3.58, 2.82, 7.44], "N92": [2.9, 5.79, 2.19], "N93": [2.22, 0.99, 9.6], "N94": [9.24, 5.37, 6.74], "N95": [5.63, 9.62, 5.1], "N96": [1.43, 7.2, 10.4], "N97": [7.24, 6.08, 9.14], "N98": [9.44, 8.08, 8.59], "N99": [7.76, 8.91, 3.01], "N100": [4.2, 4.88, 5.02], "N101": [8.02, 0.14, 8.86], "N102": [0.66, 10.47, 7.12], "N103": [4.56, 7.74, 3.34], "N104": [0.38, 4.84, 1.72], "N105": [4.53, 5.74, 8.02], "N106": [10.12, 5.24, 9.42], "N107": [9.69, 2.97, 3.39], "Zr108": [1.29, 6.65, 1.68]}}, "gap_in_hse06_ev": 3.39, "gap_in_r2scan_ev": 2.66, "levels": [{"charges": "+1/0", "above_valence_edge_in_hse06_ev": 2.66, "below_conduction_edge_in_hse06_ev": 0.73, "above_valence_edge_in_r2scan_ev": 2.04, "notes_on_hse06": ["Here a carrier lies mainly on the film's atoms beyond the defect's first neighbours at charge 0, in a trap that the film has anyway or that the defect made."]}, {"charges": "0/−1", "above_valence_edge_in_hse06_ev": 3.2, "below_conduction_edge_in_hse06_ev": 0.19, "above_valence_edge_in_r2scan_ev": 2.74, "notes_on_hse06": ["Here a carrier lies mainly on the film's atoms beyond the defect's first neighbours at charge 0 and −1, in a trap that the film has anyway or that the defect made."]}], "states_in_hse06": [{"charge": "+1", "unpaired_electrons": 0, "lowest_of_the_charges_tried_at_fermi_levels": "below 2.66 eV", "formation_energy_in_r2scan_ev": -0.89, "correction_included_in_hse06_ev": 0.38, "bonds_of_the_added_Zr": "N at 1.99, N at 2.04, N at 2.09, N at 2.19, N at 2.34 Å", "unpaired_electrons_tried_in_either_method": [0], "starts": {"HSE06": 1, "r²SCAN": 7}, "largest_force_ev_per_angstrom": 0.014, "relaxed_positions_of_atoms_that_moved_over_0.15_angstrom": {"Al37": [10.2, 7.73, 4.22], "N68": [1.11, 8.21, 3.02], "N71": [9.42, 7.13, 1.11], "N96": [1.45, 7.25, 10.24], "N104": [0.35, 4.69, 1.69]}}, {"charge": "0", "unpaired_electrons": 1, "carriers": "some trapped elsewhere in the film", "lowest_of_the_charges_tried_at_fermi_levels": "above 2.66 eV and below 3.20 eV", "formation_energy_in_r2scan_ev": 1.15, "bonds_of_the_added_Zr": "N at 1.98, N at 2.05, N at 2.09, N at 2.20, N at 2.33 Å", "atoms_with_most_spin": [{"atom": "Al8", "spin": 0.47, "from_the_added_atom_angstrom": 5.6, "bonds": "N at 1.89, N at 1.89, N at 2.00 Å"}], "other_minima": [{"uncorrected_energy_over_this_in_hse06_ev": 0.58, "unpaired_electrons": 1, "carriers": "on or beside the defect"}], "unpaired_electrons_tried_in_either_method": [1], "starts": {"HSE06": 3, "r²SCAN": 9}, "largest_force_ev_per_angstrom": 0.03, "relaxed_positions_of_atoms_that_moved_over_0.15_angstrom": {"Al8": [5.98, 9.07, 3.34], "Al30": [6.36, 1.33, 2.36], "Al37": [10.09, 7.82, 4.17], "N68": [1.1, 8.22, 3.03], "N71": [9.41, 7.12, 1.12], "N96": [1.44, 7.24, 10.25], "N99": [7.95, 8.86, 3.1], "N104": [0.34, 4.69, 1.7], "Zr108": [1.15, 6.74, 1.71]}}, {"charge": "−1", "unpaired_electrons": 0, "carriers": "some trapped elsewhere in the film", "lowest_of_the_charges_tried_at_fermi_levels": "above 3.20 eV", "formation_energy_in_r2scan_ev": 3.9, "correction_included_in_hse06_ev": 0.13, "bonds_of_the_added_Zr": "N at 1.98, N at 2.06, N at 2.09, N at 2.21, N at 2.31 Å", "shortest_new_or_shortened_unbridged_contacts_between_the_films_cations": ["Al8–Al30 at 2.74 Å"], "trapped_pairs": [{"what": "a pair of electrons", "mainly_on": [{"atom": "Al8", "share": 0.38, "from_the_added_atom_angstrom": 5.5, "bonds": "N at 1.91, N at 1.92, Al at 2.74 Å"}, {"atom": "Al30", "share": 0.11, "from_the_added_atom_angstrom": 7.2, "bonds": "N at 1.89, N at 1.93, N at 1.98, N at 2.13, Al at 2.74 Å"}]}], "other_minima": [{"uncorrected_energy_over_this_in_hse06_ev": 0.41, "unpaired_electrons": 2}], "unpaired_electrons_tried_in_either_method": [0, 2], "starts": {"HSE06": 4, "r²SCAN": 13}, "largest_force_ev_per_angstrom": 0.045, "relaxed_positions_of_atoms_that_moved_over_0.15_angstrom": {"Al8": [5.81, 9.22, 3.26], "Al30": [6.31, 1.15, 2.38], "Al37": [9.96, 7.89, 4.09], "N59": [7.16, 8.77, 0.16], "N65": [4.48, 1.2, 1.61], "N68": [1.07, 8.25, 3.0], "N71": [9.42, 7.1, 1.1], "N73": [10.23, 10.56, 4.01], "N96": [1.44, 7.24, 10.25], "N99": [8.3, 8.78, 3.17], "N104": [0.35, 4.68, 1.69], "Zr108": [1.13, 6.75, 1.71]}}]}